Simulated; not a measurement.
{"subject": "Diffusion of one Ti adatom at a B step (with a triangular microfacet) of Zn(0001)", "series": ["Adatoms at a B step (with a triangular microfacet) of Zn(0001), in which the adatom changes", "Ti adatoms at a B step (with a triangular microfacet) of metals' close-packed faces, in which the substrate's metal changes"], "substrate": "The cell has Zn₁₀₈ and one adatom, in 7.78 × 18.63 Å at 90°, and is 25.9 Å high. It was cut from the hcp crystal (a = 2.594 Å in r²SCAN+rVV10, and r²SCAN+rVV10's c/a of 1.881), with close-packed rows along x, and its lowest 54 atoms are held. The slab is the vicinal (1 0 -1 8) face, whose straight steps have no kinks and lie only four or five rows apart. The clean slab was relaxed in each semilocal method, also from one random shake, which found nothing lower by over 0.02 eV. No other reconstruction was tried, whatever the real face does.", "method": {"r²SCAN+rVV10": "Plane-wave PAW in the DFT code, with a cutoff of 450 eV (the middle of a smooth one), 4 × 2 k-points shifted off Γ, Gaussian smearing of 0.15 eV extrapolated to zero, and a dipole correction. Spin is collinear, with a free moment. Each site and saddle is converged to 0.03 eV/Å on DFT's own forces, and each saddle's DFT curvature along its path is negative or nearly zero, unless a doubt says otherwise. Forces had an SCF tolerance of 1e-6 eV an atom, which is looser than the default. Each energy had the default, and the program's search for lower electronic states.", "PBEsol": "Converged in the same way at its own lattice constant (+0.1%), with a cutoff of 420 eV. Its points began at r²SCAN+rVV10's, and it had no search of its own for other sites or paths.", "RPBE": "Converged in the same way at its own lattice constant (+3.2%), with a cutoff of 420 eV. Its points began at r²SCAN+rVV10's, and it had no search of its own for other sites or paths.", "search": "The learned potential PET-MAD-S v1.6.0 and then PET-OMAD-S v1.0.0, corrected to this case's 16 r²SCAN+rVV10 points, proposed the structures. From 18 unlike places it found 1 site and traced 0 paths between sites. Exchange with the surface's atoms isn't covered. Every energy here is DFT's, but which sites a saddle joins, and the stability of each point in other directions, rest on that corrected potential.", "left_out": "The energies have no zero-point or thermal part, and no spin–orbit coupling. The cell is neutral, and the surface has no defects but those named."}, "known_errors": ["Against 5 measured barriers along steps, r²SCAN+rVV10's median error is 35% (0.27 eV), and against 10 measured Ehrlich–Schwoebel barriers it is 0.15 eV (120% of their mean size), with 0.68 eV the worst. PBEsol's are 39% and 136%, and RPBE's 30% and 98%. Always guessing the median measured value would err by 18% and 0.05 eV (44%), so both miss our marks. It was noticed afterwards that one measured descent probably counts from a trap at the step's brink. Counted so, r²SCAN+rVV10's median error falls to 0.10 eV (85%), which still misses. Real steps have kinks, at which descent can be easier. On flat faces, mostly of metals, r²SCAN+rVV10's barriers have a median error of 26% against 87 measurements, which misses our mark of 20%.", "Against 26 measured adsorption energies of metal atoms, nearly all on metals, r²SCAN+rVV10's median error is 26% (0.53 eV; always guessing the measured median gives 15%), and it binds too strongly in 21. That misses our mark of 10%.", "A harder search from other starts, begun on another potential, was made for 7 random cases of this sort (1 slower one had not ended, and may do worse). It changed none of 27 barriers by over 0.03 eV, and 1 more had a value in only one of the searches. Rearranged structures are only met by chance, and it met one over 0.1 eV below the usual search's lowest in none of those cases.", "In 4 random cases at steps, one more layer with a finer k-mesh and more vacuum changed barriers by a mean of 0.02 eV (4% of their mean size) and at most 0.05 eV, and adsorption energies by a mean of 0.01 eV (1% or less of their mean size) and at most 0.01 eV. It changed one case's Ehrlich–Schwoebel barriers by more, from +0.09 to -0.06 eV by a hop, and from -0.07 to -0.16 by exchange. Wider terraces weren't tried. "], "meanings": "An adsorption energy is from the clean slab and the free atom, and is negative where the atom binds. The terrace's hop runs along the step, between the first and second rows behind the edge's own. A barrier for descending counts from the lowest site at the brink, or from the terrace's if the brink has none. An Ehrlich–Schwoebel barrier is the descent's saddle less that of the terrace's hop. In an exchange the adatom takes the place of an atom of the edge, and pushes it out to the step's foot. Exchange on the terrace and along the foot isn't covered, though on some (100) faces it is the terrace's easier move.", "doubts": ["Some of these results are doubtful; see the notes after them."], "energies_eV": {"adsorption energy in the rearranged structure": {"r²SCAN+rVV10": -4.184, "PBEsol": -5.037, "RPBE": -4.117}}, "not_found": ["r²SCAN+rVV10 has no barrier for hopping on the terrace, as its search found no stable site or no path for that.", "r²SCAN+rVV10 has no barrier for hopping along the step's foot, as its search found no stable site or no path for that.", "r²SCAN+rVV10 has no barrier for descending by a hop, as its search found no stable site or no path for that."], "agreement_between_methods": ["They agree on the sign of each energy that more than one of them gives."], "sites_and_saddles_in_r²SCAN+rVV10": {"rearranged structure": {"nearest_neighbours_A": "1 Zn at 2.56, 1 Zn at 2.57, 2 Zn at 2.66, 1 Zn at 2.75, 1 Zn at 2.76, 2 Zn at 2.82", "distance_beyond_the_edge's_row_A": 2.3, "height_over_the_edge's_row_A": -0.28, "most_displaced_atom_of_the_slab": "Zn, by 1.60 Å, with its neighbours 1 Zn at 2.48, 1 Zn at 2.52, 1 Zn at 2.53, 1 Zn at 2.55, 1 Zn at 2.64, 1 Zn at 2.65, 1 Ti at 2.66 Å", "adatom's_Bader_charge_e": 1.17, "adatom's_Hirshfeld_moment_muB": 0.99, "cell's_moment_muB": 1.2, "change_in_the_work_function_eV": -0.06, "atoms_around_the_adatom_A": "Ti 0.00 0.00 0.00; Zn 0.00 -2.56 -0.18; Zn 0.01 1.33 -2.19; Zn 2.61 0.30 -0.39; Zn -2.62 0.30 -0.39; Zn -1.32 2.40 -0.20; Zn 1.33 2.41 -0.19; Zn -1.28 -0.93 -2.33; Zn 1.29 -0.93 -2.33; Zn -2.51 -2.23 -0.24; Zn 2.52 -2.23 -0.24"}}, "clean_surface": {"work_function_eV": {"r²SCAN+rVV10": 4.28, "PBEsol": 4.26, "RPBE": 3.95}}, "free_atom": {"moment_muB": {"r²SCAN+rVV10": 4.0, "PBEsol": 4.0, "RPBE": 3.7}, "note": "Each is that method's lowest state, while the real atom has 2 unpaired electrons (by ASE's table)."}, "notes_on_the_results": {"doubts": ["At the rearranged structure an atom far from the adatom has moved by 1.1 Å, so its energy probably depends on the cell's size."]}, "run_times": ["r²SCAN+rVV10 relaxation of a bulk metal in the DFT code (2 atoms): 10 s on 8 vCPUs (AMD EPYC).", "r²SCAN+rVV10 relaxation of a clean slab (108 atoms): 412 s on 16 vCPUs (AMD EPYC).", "search for sites and paths on the learned potential PET-MAD-S v1.6.0 (109 atoms): 318 s on 8 vCPUs (AMD EPYC).", "r²SCAN+rVV10 single points that steer the search in the DFT code, 7 runs (109 atoms): 20 to 40 s each on one H100.", "search for sites and paths on the learned potential PET-OMAD-S v1.0.0, corrected to the DFT points so far, 3 runs (109 atoms): 78 to 361 s each on 8 vCPUs (AMD EPYC, Intel Xeon).", "r²SCAN+rVV10 points that settle a minimum, and its search for lower states, in the DFT code (109 atoms): 44 s on one H100.", "r²SCAN+rVV10 single point of a clean slab, with the search for lower states, in the DFT code (108 atoms): 334 s on 16 vCPUs (AMD EPYC).", "r²SCAN+rVV10 states of a free atom in the DFT code (1 atoms): 146 s on 8 vCPUs (AMD EPYC).", "PBEsol relaxation of a bulk metal in the DFT code (2 atoms): 8 s on 8 vCPUs (AMD EPYC).", "PBEsol relaxation of a clean slab, 2 runs (108 atoms): 30 to 215 s each on 16 vCPUs (AMD EPYC).", "PBEsol single point of a clean slab, with the search for lower states, in the DFT code (108 atoms): 244 s on 16 vCPUs (AMD EPYC).", "PBEsol states of a free atom in the DFT code (1 atoms): 24 s on 8 vCPUs (AMD EPYC).", "PBEsol points that settle a minimum, and its search for lower states, in the DFT code (109 atoms): 48 s on one H100.", "RPBE relaxation of a bulk metal in the DFT code (2 atoms): 8 s on 8 vCPUs (AMD EPYC).", "RPBE relaxation of a clean slab, 2 runs (108 atoms): 67 to 287 s each on 16 vCPUs (AMD EPYC).", "RPBE single point of a clean slab, with the search for lower states, in the DFT code (108 atoms): 259 s on 16 vCPUs (AMD EPYC).", "RPBE states of a free atom in the DFT code (1 atoms): 65 s on 8 vCPUs (AMD EPYC).", "RPBE points that settle a minimum, and its search for lower states, in the DFT code (109 atoms): 60 s on one H100."]}